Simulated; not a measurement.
{"formula": "Hg3AsS4Br", "space_group": "P6_3mc", "property": "relaxed structure and ground state", "method": {"name": "optB88-vdW", "program": "VASP 6.6.1", "in_general": "The crystal is relaxed with density functional theory in VASP, a plane-wave PAW code, using optB88-vdW, a nonlocal van der Waals functional, with spin. DFT starts from a learned potential's guess (PET-MAD or PET-OMat) where that lies near the starting structure, and from the starting structure too where the guess goes far. A few collinear magnetic orders are tried wherever a moment survives, and the relaxation keeps the starting symmetry unless such an order lowers it. All this is at 0 K, for perfectly ordered crystals, without zero-point energy, spin–orbit coupling or a Hubbard U. VASP gives the energies, forces and stresses, and our own optimiser moves the atoms and the cell, with the stress corrected for the finite cutoff."}, "structure": {"cell": {"a": 7.579, "c": 9.339}, "sites": [["Hg", "6c", 0.4957, 0.5043, 0], ["As", "2a", 0, 0, 0.0161], ["S", "2b", "1/3", "2/3", 0.1406], ["S", "6c", 0.1484, 0.8516, 0.3822], ["Br", "2b", "1/3", "2/3", 0.7215]], "relaxed_in": "optB88-vdW", "starting_structure": "a measured one from the Crystallography Open Database", "before_relaxation": {"space_group": "P6_3mc", "cell": {"a": 7.43, "c": 9.364}, "sites": [["Hg", "6c", 0.4954, 0.5046, 0], ["As", "2a", 0, 0, 0.018], ["S", "2b", "1/3", "2/3", 0.137], ["S", "6c", 0.1488, 0.8512, 0.3852], ["Br", "2b", "1/3", "2/3", 0.7216]]}}, "values": {"volume_Å3_per_atom": 25.81, "density_g_per_cm3": 6.33, "formation_energy_eV_per_atom": -0.215, "band_gap_eV": 1.31, "least_direct_gap_eV": 1.54, "magnetic_order": "none"}, "measured": ["Measured at an unlisted temperature: a = 7.430 Å and c = 9.364 Å (Inorganic Chemistry, 2000; COD 4321634). The relaxed volume is 3.8% larger. In the measured cell, the relaxed fractional coordinates put every atom within 0.05 Å of its measured place."], "notes_on_the_results": {"notes": ["Relaxed Hg₃AsS₄Br: space group P6_3mc, 18 atoms in the primitive cell, 25.81 Å³ per atom, 6.33 g/cm³", "Neighbours: Hg has 3 S (1 at 2.50 and 2 at 2.59 Å) and 2 Br at 3.05 and 3.36 Å. As has 3 S at 2.32 Å [AsS₃ trigonal pyramid]. S1 has 3 Hg at 2.50 Å. S2 has 1 As at 2.32 Å and 2 Hg at 2.59 Å. Br has 6 Hg (3 at 3.05 and 3 at 3.36 Å). The shortest Hg–Hg distance is 3.69 Å.", "Formation energy: −0.215 eV per atom, from β-Hg (space group I4/mmm; optB88-vdW puts this form 26 meV per atom lower than α-Hg), grey As (space group R-3m), orthorhombic S₈ (space group Fddd) and solid Br₂ (space group Cmce).", "Magnetism: no moments survive from a start with parallel spins.", "Band gap (optB88-vdW): 1.31 eV, indirect, from a point near k = (0.28, 0.17, 0) to a point near k = (0, 0, 0.25). The least direct gap is 1.54 eV, at Γ. Here k is in the reciprocal axes of the conventional cell."]}, "run_times": {"this_calculation": ["The learned potential PET-MAD, first guess at the structure, which DFT may not use (18 atoms): 10 s on 4 vCPUs (AMD EPYC).", "VASP, optB88-vdW single point (18 atoms, 18 k-points, spin-polarised, light settings): 87 s on 32 vCPUs (AMD EPYC).", "The learned potential PET-OMat, finite-difference Hessian to precondition DFT's relaxation, 2 runs (18 atoms): 11 to 13 s each on 4 vCPUs (AMD EPYC).", "VASP, optB88-vdW relaxation, 2 runs (18 atoms): 5.6 min (4×4×4 k-mesh, 3 steps) and 5.7 min (18 k-points, 4 steps) on 32 vCPUs.", "VASP, optB88-vdW single point with band energies (18 atoms, 3×3×3 k-mesh, bands at 72 k-points): 4.4 min on 32 vCPUs (Intel Xeon).", "Together these used 9.2 vCPU-hours."]}}